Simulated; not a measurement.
{"material": "amorphous Al₀.₇Ta₀.₃O₁.₅₄N₀.₁₇ on Si", "family": "amorphous insulators on silicon, germanium and other cubic channels", "design": {"channel": "Si", "host": "Al", "guest": "Ta", "share": 0.3, "nitrogen": 0.1}, "what": "one periodic stack of amorphous Al₀.₇Ta₀.₃O₁.₅₄N₀.₁₇ and Si(001), with two interfaces", "formula": "Al33Ta14N9O87Si88", "method": "A stack is periodic, with two abrupt interfaces on Si(001), and has no native oxide, interlayer, hydrogen or fixed charge. The insulator has just enough extra anions to take the electrons of the faces' cut bonds. The insulator was melted and quenched between the faces by the learned potential PET-MAD, with every mass set to 25 u, under restraints that keep the channel whole, its back bonds free of anions, the anions apart and the film unpolarised. Then r²SCAN relaxed it for up to about eight steps at one k-point, with the channel's inner planes held, and lined up the two sides by the potentials at their atoms. The insulator's edges are medians over 6 cells of the glass alone, which PET-MAD quenched and r²SCAN relaxed. They are from PBE0 with 1/ε∞ of exact exchange, in one snapshot of PET-MAD's zero-point and 300 K vibrations. The channel's edges are HSE06's at r²SCAN's lattice, with the valence edge raised as spin–orbit coupling raises r²SCAN's. The code is our DFT code, but for the channel's lattice and spin–orbit shift and the glass's ε∞, which are VASP's.", "check_against_measurements": {"summary": "This method failed its check, against internal photoemission from one group on 12 channels and photoemission from seven groups on silicon. Between channels, a change in the insulator's conduction edge over the channel's valence edge was 0.68 eV off (root mean square), where 0.5 was allowed and predicting no change gives 0.70. A change of insulator was 0.69 eV off for electrons, against 0.64, and 0.87 for holes, against 0.92. Without silica, both were about twice as far off as predicting no change. Against internal photoemission, the conduction edges of insulators other than silica lay 0.5 eV too low on silicon, on average, and 0.5 eV too high on germanium. Barriers for holes were 0.7 eV too high on average, and Al₂O₃'s and HfO₂'s on silicon 0.9 to 2.3 eV too high. Nine of the alloy channels weren't compared, SiGe among them. The channel's gap, which the barrier for electrons subtracts, is unchecked, as are the density, the permittivity and the bonds.", "properties": {}}, "caveats": ["The potential feels no long-range field, and it sets where the ions near the interface end up, and so the interface's dipole. Melting eight pairs again in r²SCAN moved their mean barriers by up to 0.7 eV, and the standard errors leave that out.", "A stack has a gap if r²SCAN gives it over 0.3 eV at its one k-point. The others are averaged in, and the mean is unsound if they are the majority.", "By our own rule, a cell is partly crystallised if its cations' strongest Bragg peak is over half a perfect crystal's. Glassy ones have 0.15 to 0.4 of it, and some lie between.", "The hybrid's gaps of these glasses can miss those of real films by about 2 eV either way. Silica's is 9.9 eV against a measured 8.9 (Afanas'ev and Stesmans, 2000)."], "why_null": "On silicon, melts by this potential put the conduction edges of Al₂O₃, AlN and ZrO₂ 0.9 to 1.7 eV below those from internal photoemission, so such melts' barriers are left null where the cations are mostly Al or mostly Zr.", "against_photoemission": "This very pair wasn't compared. In the check's Al₂O₃ on Si, the insulator's conduction edge over the channel's valence edge is 1.37 eV below the median of 4 series of measurements (whose values span 0.6 eV), and the barrier for holes is 1.87 eV above the median of 6 series of measurements (whose values span 1.0 eV). Nitrogen moves the valence edge, and this design may miss by another amount.", "this_stack": {"electron_barrier_ev": null, "hole_barrier_ev": null, "r2scan_gap_at_one_k_point_ev": 0.59}, "mean_of_all_stacks": {"electron_barrier_ev": null, "hole_barrier_ev": null, "percent_with_a_gap": 60.0}, "partly_crystallised": false, "strongest_bragg_peak_of_the_cations": 0.228, "mean_atom_of_the_channel_faces": {"bonds_to_insulator_anions": 1.938, "bonds_to_insulator_cations": 0.0, "bonds_along_the_face": 0.0, "share_with_under_four_bonds": 0.062}, "largest_force_left_ev_angstrom": 0.135, "quench_ps": 13.8, "structure_from_learned_potential": {"lattice_angstrom": [[10.88, 0.0, 0.0], [0.0, 10.88, 0.0], [0.0, 0.0, 32.394]], "sites_fractional": [["Si", 0.9858, 0.9619, 0.4302], ["Si", 0.2679, 0.259, 0.4146], ["Si", 0.0427, 0.5379, 0.4206], ["Si", 0.2452, 0.7411, 0.4098], ["Si", 0.4587, 0.9343, 0.4243], ["Si", 0.7513, 0.2692, 0.4245], ["Si", 0.4662, 0.4717, 0.4156], ["Si", 0.7872, 0.7428, 0.4234], ["Si", 0.1264, 0.3776, 0.3781], ["Si", 0.3803, 0.1066, 0.3804], ["Si", 0.1164, 0.8787, 0.3768], ["Si", 0.3744, 0.6166, 0.3721], ["Si", 0.6257, 0.3752, 0.3783], ["Si", 0.8734, 0.1184, 0.3887], ["Si", 0.6272, 0.8548, 0.3847], ["Si", 0.8932, 0.6263, 0.3752], ["Si", 0.9941, 0.2471, 0.3397], ["Si", 0.2484, 0.9999, 0.336], ["Si", 0.0028, 0.7541, 0.3329], ["Si", 0.2452, 0.4948, 0.3331], ["Si", 0.5002, 0.2425, 0.3373], ["Si", 0.745, 0.9977, 0.3414], ["Si", 0.5049, 0.7482, 0.3359], ["Si", 0.7543, 0.5024, 0.3367], ["Si", 0.125, 0.125, 0.2939], ["Si", 0.375, 0.375, 0.2939], ["Si", 0.125, 0.625, 0.2939], ["Si", 0.375, 0.875, 0.2939], ["Si", 0.625, 0.125, 0.2939], ["Si", 0.875, 0.375, 0.2939], ["Si", 0.625, 0.625, 0.2939], ["Si", 0.875, 0.875, 0.2939], ["Si", 0.0, 0.0, 0.2519], ["Si", 0.25, 0.25, 0.2519], ["Si", 0.0, 0.5, 0.2519], ["Si", 0.25, 0.75, 0.2519], ["Si", 0.5, 0.0, 0.2519], ["Si", 0.75, 0.25, 0.2519], ["Si", 0.5, 0.5, 0.2519], ["Si", 0.75, 0.75, 0.2519], ["Si", 0.125, 0.375, 0.2099], ["Si", 0.375, 0.125, 0.2099], ["Si", 0.125, 0.875, 0.2099], ["Si", 0.375, 0.625, 0.2099], ["Si", 0.625, 0.375, 0.2099], ["Si", 0.875, 0.125, 0.2099], ["Si", 0.625, 0.875, 0.2099], ["Si", 0.875, 0.625, 0.2099], ["Si", 0.0, 0.25, 0.1679], ["Si", 0.25, 0.0, 0.1679], ["Si", 0.0, 0.75, 0.1679], ["Si", 0.25, 0.5, 0.1679], ["Si", 0.5, 0.25, 0.1679], ["Si", 0.75, 0.0, 0.1679], ["Si", 0.5, 0.75, 0.1679], ["Si", 0.75, 0.5, 0.1679], ["Si", 0.125, 0.125, 0.1259], ["Si", 0.375, 0.375, 0.1259], ["Si", 0.125, 0.625, 0.1259], ["Si", 0.375, 0.875, 0.1259], ["Si", 0.625, 0.125, 0.1259], ["Si", 0.875, 0.375, 0.1259], ["Si", 0.625, 0.625, 0.1259], ["Si", 0.875, 0.875, 0.1259], ["Si", 0.9999, 0.0043, 0.083], ["Si", 0.2445, 0.25, 0.0847], ["Si", 0.9952, 0.5059, 0.0822], ["Si", 0.2415, 0.7551, 0.0843], ["Si", 0.499, 0.0069, 0.0842], ["Si", 0.7431, 0.2565, 0.0818], ["Si", 0.5036, 0.5007, 0.0834], ["Si", 0.7445, 0.7551, 0.0829], ["Si", 0.119, 0.3712, 0.0423], ["Si", 0.3727, 0.1322, 0.0427], ["Si", 0.1214, 0.8805, 0.0389], ["Si", 0.373, 0.6309, 0.0464], ["Si", 0.621, 0.382, 0.0354], ["Si", 0.8745, 0.1322, 0.0419], ["Si", 0.6253, 0.8897, 0.0411], ["Si", 0.8668, 0.634, 0.0388], ["Si", 0.9703, 0.2757, 0.9974], ["Si", 0.2748, 0.9863, 0.0005], ["Si", 0.9647, 0.7874, 0.998], ["Si", 0.2628, 0.4885, 0.0073], ["Si", 0.4603, 0.2792, 0.9974], ["Si", 0.7641, 0.0059, 0.9978], ["Si", 0.474, 0.7777, 0.0059], ["Si", 0.7681, 0.4937, 0.9924], ["Al", 0.6265, 0.1881, 0.9281], ["O", 0.4745, 0.2338, 0.8054], ["N", 0.6149, 0.7182, 0.8054], ["O", 0.0678, 0.5038, 0.8984], ["O", 0.4864, 0.5271, 0.4624], ["Ta", 0.8654, 0.8597, 0.9155], ["O", 0.238, 0.5787, 0.6859], ["O", 0.7229, 0.0761, 0.6774], ["N", 0.8746, 0.1824, 0.7386], ["O", 0.1036, 0.8077, 0.6607], ["O", 0.3595, 0.0629, 0.7411], ["Al", 0.9371, 0.1547, 0.901], ["Al", 0.8981, 0.5373, 0.5665], ["O", 0.6135, 0.003, 0.8135], ["O", 0.0282, 0.4517, 0.561], ["O", 0.07, 0.0058, 0.7249], ["O", 0.631, 0.4844, 0.7463], ["O", 0.8785, 0.3909, 0.9877], ["Al", 0.4221, 0.9514, 0.622], ["O", 0.401, 0.6702, 0.6188], ["Al", 0.9855, 0.2874, 0.7601], ["N", 0.845, 0.0166, 0.8895], ["O", 0.2119, 0.2715, 0.9081], ["O", 0.3097, 0.5193, 0.766], ["O", 0.7384, 0.5454, 0.9464], ["O", 0.3742, 0.3589, 0.4281], ["O", 0.2468, 0.797, 0.7344], ["Al", 0.5051, 0.11, 0.8404], ["O", 0.8805, 0.855, 0.4399], ["O", 0.0642, 0.0029, 0.47], ["Al", 0.1442, 0.3499, 0.553], ["Ta", 0.7011, 0.9115, 0.6774], ["O", 0.6964, 0.9035, 0.5357], ["O", 0.2712, 0.4224, 0.5253], ["Ta", 0.6854, 0.3051, 0.5327], ["N", 0.8676, 0.8995, 0.9763], ["O", 0.016, 0.6627, 0.727], ["O", 0.4894, 0.214, 0.954], ["O", 0.3381, 0.935, 0.6707], ["O", 0.3614, 0.3904, 0.9877], ["O", 0.0869, 0.6107, 0.8113], ["Al", 0.3063, 0.7896, 0.8788], ["O", 0.9823, 0.8073, 0.8735], ["O", 0.4158, 0.1073, 0.6013], ["O", 0.217, 0.6676, 0.8959], ["Ta", 0.4212, 0.4952, 0.5153], ["Al", 0.2797, 0.7932, 0.7875], ["O", 0.0776, 0.4248, 0.7407], ["Al", 0.4919, 0.7286, 0.5792], ["O", 0.4208, 0.8639, 0.7771], ["O", 0.4355, 0.6492, 0.5369], ["O", 0.1354, 0.0845, 0.6319], ["Al", 0.5796, 0.8716, 0.7824], ["O", 0.2624, 0.4353, 0.844], ["Al", 0.174, 0.1031, 0.493], ["O", 0.1128, 0.195, 0.7794], ["O", 0.5796, 0.2441, 0.7228], ["Al", 0.5766, 0.7209, 0.918], ["O", 0.6497, 0.6968, 0.5959], ["O", 0.3455, 0.8345, 0.4335], ["Al", 0.4931, 0.6629, 0.8436], ["N", 0.7501, 0.3284, 0.4719], ["Al", 0.8673, 0.7279, 0.7236], ["O", 0.6085, 0.1081, 0.8811], ["Ta", 0.4955, 0.0156, 0.5262], ["O", 0.2331, 0.0515, 0.9576], ["O", 0.3282, 0.7014, 0.8301], ["Al", 0.4075, 0.8823, 0.7195], ["O", 0.2596, 0.9323, 0.5976], ["O", 0.7654, 0.7131, 0.6806], ["O", 0.5076, 0.5055, 0.8186], ["O", 0.2025, 0.2063, 0.4544], ["O", 0.21, 0.2822, 0.599], ["Al", 0.1094, 0.6245, 0.9332], ["O", 0.3318, 0.3007, 0.7534], ["Al", 0.7414, 0.2079, 0.7075], ["Al", 0.0714, 0.3468, 0.9091], ["O", 0.8044, 0.8973, 0.6247], ["O", 0.718, 0.7877, 0.906], ["O", 0.5612, 0.8965, 0.6455], ["Al", 0.8431, 0.3436, 0.8375], ["Ta", 0.2423, 0.4172, 0.7171], ["O", 0.7515, 0.6359, 0.4563], ["Al", 0.1646, 0.5648, 0.8548], ["O", 0.9424, 0.3049, 0.8787], ["N", 0.1795, 0.9276, 0.8028], ["Ta", 0.189, 0.0532, 0.7612], ["N", 0.0745, 0.0955, 0.8742], ["Al", 0.7167, 0.6118, 0.6411], ["O", 0.4795, 0.8867, 0.5712], ["Al", 0.8256, 0.3505, 0.6299], ["Ta", 0.7715, 0.8158, 0.5755], ["Ta", 0.2349, 0.1, 0.9006], ["O", 0.5354, 0.7084, 0.9678], ["O", 0.0012, 0.2321, 0.9484], ["O", 0.787, 0.4859, 0.5301], ["O", 0.4543, 0.7248, 0.7045], ["Ta", 0.0474, 0.9458, 0.8437], ["O", 0.7482, 0.4801, 0.8455], ["O", 0.927, 0.9808, 0.8022], ["Al", 0.1843, 0.9345, 0.6472], ["O", 0.5103, 0.968, 0.4702], ["Al", 0.5898, 0.4039, 0.6997], ["O", 0.3718, 0.8764, 0.9876], ["O", 0.824, 0.5144, 0.6173], ["O", 0.0006, 0.7327, 0.9505], ["O", 0.836, 0.6274, 0.7681], ["Al", 0.4545, 0.1927, 0.7514], ["N", 0.5959, 0.1575, 0.5278], ["O", 0.3635, 0.0946, 0.863], ["O", 0.6898, 0.3235, 0.9105], ["O", 0.7781, 0.2059, 0.8264], ["O", 0.588, 0.5368, 0.6614], ["O", 0.2133, 0.9146, 0.8848], ["Al", 0.6832, 0.4764, 0.9], ["O", 0.764, 0.2891, 0.5831], ["O", 0.8915, 0.7023, 0.5607], ["N", 0.3208, 0.0591, 0.523], ["Ta", 0.3751, 0.4073, 0.8033], ["O", 0.965, 0.2966, 0.6431], ["O", 0.1525, 0.6401, 0.4336], ["O", 0.7132, 0.0951, 0.9619], ["O", 0.1808, 0.5588, 0.9738], ["Al", 0.9972, 0.5488, 0.7723], ["Al", 0.737, 0.0684, 0.8472], ["O", 0.839, 0.8892, 0.7258], ["O", 0.5657, 0.585, 0.8885], ["O", 0.9237, 0.4031, 0.794], ["Al", 0.1092, 0.2422, 0.6417], ["Al", 0.9155, 0.0217, 0.7478], ["O", 0.1963, 0.2883, 0.6846], ["Ta", 0.2552, 0.1057, 0.5796], ["O", 0.1263, 0.1893, 0.5367], ["O", 0.5404, 0.4062, 0.5421], ["Al", 0.8151, 0.4984, 0.4773], ["O", 0.7276, 0.3413, 0.6746], ["O", 0.4659, 0.7881, 0.8842], ["O", 0.4199, 0.4297, 0.6926], ["Ta", 0.4185, 0.6021, 0.6704], ["Al", 0.1465, 0.7183, 0.701], ["O", 0.5876, 0.9093, 0.7276], ["Ta", 0.6877, 0.5645, 0.7935], ["O", 0.9675, 0.4933, 0.4604]]}, "structure_after_r2scan": {"lattice_angstrom": [[10.88, 0.0, 0.0], [0.0, 10.88, 0.0], [0.0, 0.0, 32.394]], "sites_fractional": [["Si", 0.9905, 0.9622, 0.4292], ["Si", 0.2729, 0.2586, 0.4152], ["Si", 0.0467, 0.5388, 0.4204], ["Si", 0.2482, 0.7409, 0.4096], ["Si", 0.4612, 0.9339, 0.4226], ["Si", 0.7541, 0.2685, 0.4231], ["Si", 0.4701, 0.4721, 0.4146], ["Si", 0.7912, 0.7451, 0.4232], ["Si", 0.1299, 0.3767, 0.3791], ["Si", 0.3814, 0.1059, 0.3804], ["Si", 0.1192, 0.8776, 0.3765], ["Si", 0.3761, 0.6163, 0.3719], ["Si", 0.6287, 0.3766, 0.3773], ["Si", 0.8775, 0.1162, 0.3882], ["Si", 0.6294, 0.8537, 0.3846], ["Si", 0.8964, 0.6272, 0.3755], ["Si", 0.9962, 0.2489, 0.3397], ["Si", 0.2492, 0.0002, 0.3357], ["Si", 0.004, 0.7546, 0.3327], ["Si", 0.2456, 0.4948, 0.3332], ["Si", 0.5007, 0.2426, 0.337], ["Si", 0.746, 0.9971, 0.341], ["Si", 0.5056, 0.7484, 0.3356], ["Si", 0.7571, 0.5046, 0.3363], ["Si", 0.125, 0.125, 0.2939], ["Si", 0.375, 0.375, 0.2939], ["Si", 0.125, 0.625, 0.2939], ["Si", 0.375, 0.875, 0.2939], ["Si", 0.625, 0.125, 0.2939], ["Si", 0.875, 0.375, 0.2939], ["Si", 0.625, 0.625, 0.2939], ["Si", 0.875, 0.875, 0.2939], ["Si", 0.0, 0.0, 0.2519], ["Si", 0.25, 0.25, 0.2519], ["Si", 0.0, 0.5, 0.2519], ["Si", 0.25, 0.75, 0.2519], ["Si", 0.5, 0.0, 0.2519], ["Si", 0.75, 0.25, 0.2519], ["Si", 0.5, 0.5, 0.2519], ["Si", 0.75, 0.75, 0.2519], ["Si", 0.125, 0.375, 0.2099], ["Si", 0.375, 0.125, 0.2099], ["Si", 0.125, 0.875, 0.2099], ["Si", 0.375, 0.625, 0.2099], ["Si", 0.625, 0.375, 0.2099], ["Si", 0.875, 0.125, 0.2099], ["Si", 0.625, 0.875, 0.2099], ["Si", 0.875, 0.625, 0.2099], ["Si", 0.0, 0.25, 0.1679], ["Si", 0.25, 0.0, 0.1679], ["Si", 0.0, 0.75, 0.1679], ["Si", 0.25, 0.5, 0.1679], ["Si", 0.5, 0.25, 0.1679], ["Si", 0.75, 0.0, 0.1679], ["Si", 0.5, 0.75, 0.1679], ["Si", 0.75, 0.5, 0.1679], ["Si", 0.125, 0.125, 0.1259], ["Si", 0.375, 0.375, 0.1259], ["Si", 0.125, 0.625, 0.1259], ["Si", 0.375, 0.875, 0.1259], ["Si", 0.625, 0.125, 0.1259], ["Si", 0.875, 0.375, 0.1259], ["Si", 0.625, 0.625, 0.1259], ["Si", 0.875, 0.875, 0.1259], ["Si", 0.0007, 0.003, 0.0832], ["Si", 0.245, 0.249, 0.0846], ["Si", 0.9957, 0.5042, 0.0823], ["Si", 0.2425, 0.7541, 0.0846], ["Si", 0.4996, 0.0058, 0.0843], ["Si", 0.7439, 0.2555, 0.0819], ["Si", 0.504, 0.4997, 0.0837], ["Si", 0.7461, 0.7535, 0.0831], ["Si", 0.1186, 0.3694, 0.042], ["Si", 0.373, 0.1304, 0.0425], ["Si", 0.1216, 0.8783, 0.039], ["Si", 0.3732, 0.6287, 0.0471], ["Si", 0.6209, 0.3802, 0.0356], ["Si", 0.8738, 0.1285, 0.042], ["Si", 0.6253, 0.8857, 0.0417], ["Si", 0.8682, 0.6321, 0.0386], ["Si", 0.9692, 0.2723, 0.9979], ["Si", 0.2765, 0.9819, 0.0013], ["Si", 0.9664, 0.7844, 0.9981], ["Si", 0.2631, 0.4882, 0.0079], ["Si", 0.4596, 0.2789, 0.9978], ["Si", 0.7628, 0.0, 0.9986], ["Si", 0.4756, 0.773, 0.0065], ["Si", 0.7686, 0.4906, 0.9934], ["Al", 0.6256, 0.1838, 0.9294], ["O", 0.4832, 0.2295, 0.8049], ["N", 0.6273, 0.7104, 0.8053], ["O", 0.071, 0.4968, 0.8997], ["O", 0.4929, 0.5292, 0.4612], ["Ta", 0.8684, 0.8539, 0.9157], ["O", 0.2494, 0.5714, 0.6852], ["O", 0.7362, 0.0695, 0.6767], ["N", 0.8879, 0.1737, 0.7375], ["O", 0.1162, 0.8015, 0.6603], ["O", 0.3725, 0.0581, 0.7418], ["Al", 0.9382, 0.1477, 0.9004], ["Al", 0.9073, 0.5324, 0.5652], ["O", 0.6151, 0.9958, 0.815], ["O", 0.0364, 0.4443, 0.5614], ["O", 0.0878, 0.0012, 0.7247], ["O", 0.6419, 0.4789, 0.7451], ["O", 0.8786, 0.3878, 0.9878], ["Al", 0.4332, 0.9476, 0.6217], ["O", 0.4139, 0.6709, 0.6187], ["Al", 0.9967, 0.2795, 0.7597], ["N", 0.8422, 0.0111, 0.8906], ["O", 0.2114, 0.2629, 0.9086], ["O", 0.3148, 0.5116, 0.766], ["O", 0.7387, 0.5403, 0.9468], ["O", 0.3793, 0.3594, 0.4285], ["O", 0.2587, 0.7863, 0.7338], ["Al", 0.504, 0.1049, 0.8401], ["O", 0.8846, 0.8567, 0.4402], ["O", 0.0707, 0.0023, 0.4692], ["Al", 0.1534, 0.344, 0.5524], ["Ta", 0.7144, 0.9051, 0.6762], ["O", 0.6974, 0.8953, 0.534], ["O", 0.2791, 0.419, 0.5256], ["Ta", 0.6937, 0.3022, 0.5309], ["N", 0.8664, 0.8938, 0.9767], ["O", 0.027, 0.654, 0.7263], ["O", 0.4877, 0.2151, 0.954], ["O", 0.3501, 0.9286, 0.6708], ["O", 0.3613, 0.3901, 0.988], ["O", 0.0897, 0.599, 0.812], ["Al", 0.3147, 0.7803, 0.8782], ["O", 0.9849, 0.8009, 0.8729], ["O", 0.425, 0.1054, 0.6028], ["O", 0.2191, 0.6612, 0.8942], ["Ta", 0.428, 0.492, 0.5137], ["Al", 0.2928, 0.7875, 0.7867], ["O", 0.0873, 0.4171, 0.7407], ["Al", 0.5031, 0.7257, 0.5781], ["O", 0.4339, 0.8545, 0.7751], ["O", 0.4465, 0.6434, 0.537], ["O", 0.1446, 0.0788, 0.6321], ["Al", 0.5913, 0.8646, 0.782], ["O", 0.2695, 0.4284, 0.8443], ["Al", 0.1834, 0.0987, 0.4926], ["O", 0.1221, 0.189, 0.7808], ["O", 0.5923, 0.2388, 0.7226], ["Al", 0.5837, 0.7078, 0.919], ["O", 0.6612, 0.6943, 0.5948], ["O", 0.3477, 0.8355, 0.4335], ["Al", 0.503, 0.656, 0.8435], ["N", 0.754, 0.3301, 0.4702], ["Al", 0.8785, 0.72, 0.7223], ["O", 0.6031, 0.1053, 0.8821], ["Ta", 0.508, 0.0093, 0.5246], ["O", 0.2339, 0.0433, 0.9575], ["O", 0.3408, 0.697, 0.8292], ["Al", 0.4198, 0.8706, 0.7185], ["O", 0.2712, 0.9289, 0.5978], ["O", 0.7757, 0.706, 0.6794], ["O", 0.5155, 0.4999, 0.8174], ["O", 0.2124, 0.2089, 0.4565], ["O", 0.2194, 0.2776, 0.599], ["Al", 0.1129, 0.6222, 0.9328], ["O", 0.341, 0.2947, 0.7527], ["Al", 0.754, 0.202, 0.7066], ["Al", 0.0722, 0.3397, 0.9102], ["O", 0.8136, 0.8893, 0.6229], ["O", 0.7239, 0.7771, 0.9061], ["O", 0.5717, 0.8936, 0.6457], ["Al", 0.8491, 0.3339, 0.8365], ["Ta", 0.2526, 0.4107, 0.7164], ["O", 0.7567, 0.6413, 0.4577], ["Al", 0.1664, 0.553, 0.8554], ["O", 0.9504, 0.2966, 0.8771], ["N", 0.1935, 0.9206, 0.8026], ["Ta", 0.2032, 0.0497, 0.7622], ["N", 0.0757, 0.0822, 0.8759], ["Al", 0.7262, 0.6071, 0.6393], ["O", 0.4887, 0.8838, 0.5713], ["Al", 0.8341, 0.3452, 0.6282], ["Ta", 0.7822, 0.8117, 0.573], ["Ta", 0.2375, 0.093, 0.9009], ["O", 0.5362, 0.7027, 0.9683], ["O", 0.9986, 0.2283, 0.9485], ["O", 0.7945, 0.4838, 0.5295], ["O", 0.4684, 0.7146, 0.7041], ["Ta", 0.058, 0.9344, 0.8437], ["O", 0.7553, 0.4703, 0.8453], ["O", 0.9458, 0.9709, 0.8004], ["Al", 0.1957, 0.9297, 0.6472], ["O", 0.5168, 0.9686, 0.4683], ["Al", 0.6007, 0.3975, 0.6986], ["O", 0.3742, 0.8729, 0.9883], ["O", 0.8339, 0.5092, 0.6163], ["O", 0.0042, 0.7319, 0.9502], ["O", 0.8453, 0.6198, 0.7668], ["Al", 0.4661, 0.1885, 0.7509], ["N", 0.6045, 0.1538, 0.5268], ["O", 0.3594, 0.0937, 0.8603], ["O", 0.6973, 0.3148, 0.9114], ["O", 0.782, 0.1958, 0.8275], ["O", 0.5985, 0.5293, 0.6597], ["O", 0.222, 0.9064, 0.8839], ["Al", 0.69, 0.4671, 0.9002], ["O", 0.7705, 0.2861, 0.5818], ["O", 0.9017, 0.697, 0.5597], ["N", 0.3321, 0.0539, 0.5233], ["Ta", 0.3819, 0.4011, 0.8035], ["O", 0.9722, 0.2878, 0.6417], ["O", 0.1557, 0.6412, 0.4341], ["O", 0.707, 0.0869, 0.9629], ["O", 0.1851, 0.5625, 0.9741], ["Al", 0.0048, 0.5402, 0.7715], ["Al", 0.7323, 0.0638, 0.85], ["O", 0.855, 0.8818, 0.724], ["O", 0.5724, 0.5743, 0.8882], ["O", 0.9274, 0.3942, 0.7926], ["Al", 0.1173, 0.2358, 0.6408], ["Al", 0.9314, 0.0136, 0.7464], ["O", 0.2037, 0.283, 0.6839], ["Ta", 0.2673, 0.102, 0.5798], ["O", 0.1365, 0.1826, 0.5371], ["O", 0.5479, 0.4008, 0.5395], ["Al", 0.8182, 0.5007, 0.4765], ["O", 0.7383, 0.3349, 0.6737], ["O", 0.4741, 0.7772, 0.8849], ["O", 0.4308, 0.4232, 0.6923], ["Ta", 0.43, 0.5951, 0.6691], ["Al", 0.1576, 0.7101, 0.7002], ["O", 0.6027, 0.9, 0.7271], ["Ta", 0.6977, 0.5561, 0.793], ["O", 0.9712, 0.4943, 0.4604]]}, "definitions": "The barrier for holes is the channel's valence edge less the insulator's, and that for electrons is the insulator's conduction edge less the channel's. By our own rule, the glass's valence edge passes over one filled level for every 20 anions, which in oxides usually puts it 0.2 to 0.7 eV under the highest, and with nitrogen can put it further. Its conduction edge passes over up to as many empty levels that are spread over fewer than ten atoms.", "run_times": ["r²SCAN and HSE06 on the channel's crystal in our DFT code (8 atoms): 26 s on 16 vCPUs (Intel Xeon).", "melt, quench and vibrations of the glass with PET-MAD, 6 runs (117 atoms): 2,170 to 2,951 s each on 4 vCPUs (AMD EPYC).", "r²SCAN relaxation of the glass in our DFT code, 6 runs (117 atoms): 241 to 539 s each on 16 vCPUs (AMD EPYC, Intel Xeon).", "levels of the glass in our DFT code, once with HSE06 and twice with dielectric-dependent PBE0, 6 runs (117 atoms): 189 to 455 s each on 16 vCPUs (AMD EPYC).", "melt and quench of the insulator on the channel with PET-MAD, 10 runs (231 atoms): 441 to 1,601 s each on 16 vCPUs (AMD EPYC, Intel Xeon).", "r²SCAN relaxation of the stack in our DFT code, 10 runs (231 atoms): 153 to 360 s each on 16 vCPUs (AMD EPYC, Intel Xeon)."]}